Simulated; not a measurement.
{"formula": "CsIn2Br4", "space_group": "C2", "property": "electric field gradients and quadrupole couplings", "method": {"name": "r²SCAN+rVV10", "program": "dft", "known_error": "In our tests on 74 crystals, 83 quadrupole couplings of various elements lay typically 10% from the measured ones, and within 25% four times in five, though small ones can be far off."}, "notes": ["The gradients are for atoms at rest. Vzz is the tensor's principal value of largest size. A coupling is the size of eQVzz/h, for the isotope's tabulated quadrupole moment Q (Stone, IAEA, INDC(NDS)-0833, 2021). A site's number counts its element's sites in the structure's order.", "Spin–orbit coupling is left out, which can move the gradients at and beside In. In our tests it moved some heavy elements' by next to nothing, and Bi's in Bi₂Se₃ by over half.", "The remaining notes are on the crystal's structure and ground state.", "The gap of a halide in r²SCAN+rVV10 is typically 25 to 35% too narrow, by our tests."], "structure": {"cell": {"a": 13.225, "b": 10.837, "c": 9.232, "beta": 129.35}, "sites": [["Cs", "4c", 0.2247, 0, 0.1336], ["In", "2a", 0, 0.5049, 0], ["In", "2b", 0, 0.1136, 0.5], ["In", "4c", 0.2181, 0.2579, 0.4575], ["Br", "4c", 0.057, 0.9239, 0.3347], ["Br", "4c", 0.0658, 0.5099, 0.3483], ["Br", "4c", 0.1744, 0.3285, 0.0944], ["Br", "4c", 0.1854, 0.6708, 0.1149]], "relaxed_in": "r²SCAN+rVV10", "starting_structure": "a calculated one from the Alexandria database"}, "values": {"sites": {"Cs": {"Vzz_1e21_V_per_m2": 2.66, "asymmetry": 0.53, "isotope": "133Cs", "quadrupole_coupling_size_MHz": 0.22, "highest_NQR_line_MHz": 0.046}, "In1": {"Vzz_1e21_V_per_m2": 4.43, "asymmetry": 0.17, "isotope": "115In", "quadrupole_coupling_size_MHz": 82.8, "highest_NQR_line_MHz": 13.8}, "In2": {"Vzz_1e21_V_per_m2": 8.72, "asymmetry": 0.33, "isotope": "115In", "quadrupole_coupling_size_MHz": 163, "highest_NQR_line_MHz": 26.9}, "In3": {"Vzz_1e21_V_per_m2": -6.53, "asymmetry": 0.46, "isotope": "115In", "quadrupole_coupling_size_MHz": 122, "highest_NQR_line_MHz": 20.0}, "Br1": {"Vzz_1e21_V_per_m2": 17.2, "asymmetry": 0.55, "Vzz_axis": "at 27° to its shortest bond (to In)", "isotope": "79Br", "quadrupole_coupling_size_MHz": 128, "highest_NQR_line_MHz": 67.3}, "Br2": {"Vzz_1e21_V_per_m2": 19.1, "asymmetry": 0.43, "Vzz_axis": "towards a neighbouring In", "isotope": "79Br", "quadrupole_coupling_size_MHz": 142, "highest_NQR_line_MHz": 73.3}, "Br3": {"Vzz_1e21_V_per_m2": 22.3, "asymmetry": 0.59, "Vzz_axis": "towards a neighbouring In", "isotope": "79Br", "quadrupole_coupling_size_MHz": 167, "highest_NQR_line_MHz": 88.0}, "Br4": {"Vzz_1e21_V_per_m2": 25.5, "asymmetry": 0.04, "Vzz_axis": "towards a neighbouring In", "isotope": "79Br", "quadrupole_coupling_size_MHz": 190, "highest_NQR_line_MHz": 95.2}}}, "ground_state": {"method": "r²SCAN+rVV10", "program": "dft", "energy_above_hull_meV_per_atom": 72, "magnetic_order": "none"}, "notes_on_the_results": {"notes": ["By Löwdin's projections, Br2's p orbital along the axis of Vzz holds 1.67 electrons, and the two across it 1.84 each on average; Br3's p orbital along the axis of Vzz holds 1.64 electrons, and the two across it 1.85 each on average; Br4's p orbital along the axis of Vzz holds 1.63 electrons, and the two across it 1.85 each on average. These counts move charge from anions to cations, so they compare only between sites with like neighbours, and to about 0.03 electron. In our tests such counts followed large changes of a gradient, but not always those of about 10%.", "The remaining notes are on the crystal's structure and ground state.", "The crystal's relaxation began in space group P1 with 14 atoms in the primitive cell, and ended within 0.03 Å of the higher symmetry of space group C2."]}, "run_times": {"this_property": ["r²SCAN+rVV10 single point with electric field gradients (14 atoms, 96 k-points): 33 s on 16 vCPUs (Intel Xeon).", "r²SCAN+rVV10 single point (14 atoms, 96 k-points): 62 s on 16 vCPUs (Intel Xeon).", "Together these used 25 vCPU-minutes."]}}